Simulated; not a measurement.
{"formula": "La3Ir2B2N3", "space_group": "I4/mmm", "property": "Mössbauer parameters", "of": {"nucleus": "193Ir"}, "method": {"name": "r²SCAN", "program": "dft", "known_error": "These runs use's own PAW data, which differ from the ground state's."}, "notes": ["Spin–orbit coupling is left out, which can move the gradients at and beside Ir. In our tests it moved some heavy elements' by next to nothing, and Bi's in Bi₂Se₃ by over half."], "structure": {"cell": {"a": 3.851, "c": 20.398}, "sites": [["La", "2a", 0, 0, 0], ["La", "4e", 0, 0, 0.374], ["Ir", "4d", 0, 0.5, 0.25], ["B", "4e", 0, 0, 0.1959], ["N", "2b", 0, 0, 0.5], ["N", "4e", 0, 0, 0.1229]], "relaxed_in": "r²SCAN", "starting_structure": "a calculated one from the Alexandria database"}, "values": {"sites": {"Ir": {"isomer_shift_mm_per_s": 0.73, "quadrupole_splitting_mm_per_s": 8.21, "Vzz_1e21_V_per_m2": 53.2, "asymmetry": 0, "Vzz_axis": "along c"}}}, "ground_state": {"method": "r²SCAN", "program": "dft", "energy_above_hull_meV_per_atom": 0, "magnetic_order": "none"}, "notes_on_the_results": {"notes": ["The parameters are for atoms at rest. Velocities are for the γ ray of 73 keV. The splitting has the sign of eQVzz, for the ground level's tabulated quadrupole moment Q of +751 mb (Stone, IAEA, INDC(NDS)-0833, 2021).", "By Löwdin's projections in the DFT code, Ir's d orbitals hold 7.91 electrons, and dxy + dx²−y² − (dxz + dyz)/2 − dz² is −0.23, with z along the axis of Vzz. These counts move charge from anions to cations, so they compare only between sites with like neighbours, and to about 0.03 electron. A positive imbalance makes Vzz more positive, but uneven p orbitals, which aren't counted, often outweigh it.", "The isomer shift is against Ir metal, from the density at the nucleus by a straight line that is fitted to the measured shifts of 7 sites. So few sites make the known error itself unsure, and five of them are complex ions, which we calculated in salts of our own choice."]}, "run_times": {"this_property": ["r²SCAN single point with electric field gradients (10 atoms, 2,700 k-points): 66 s on 4 vCPUs (Intel Xeon).", "r²SCAN single point with electric field gradients on a coarser k-mesh as a check (10 atoms, 1,600 k-points): 51 s on 4 vCPUs (Intel Xeon).", "r²SCAN single point (10 atoms, 675 k-points): 16 s on 4 vCPUs (AMD EPYC).", "Together these used 8.9 vCPU-minutes."]}}